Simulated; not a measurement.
{"film": "amorphous In–Ga–Zn oxide (In:Ga:Zn = 2:1:1)", "defect": "one added H", "method": "Plane-wave PAW DFT in VASP 6.6.1, with the potentials In_d, Ga_d_GW, Zn, O and H, at 450 eV, in a periodic amorphous cell of about 72 metal atoms, made self-consistent at the one k-point (¼, ¼, ¼). Each run begins with a rough one in PBEsol, which in a charged cell gives a BRMIX warning, as it starts from neutral atoms. Every run is a single point at a structure that r²SCAN relaxed in our DFT code, in a cell that a learned potential had quenched. A defect's structure is a minimum from a search about one site. It needn't be the lowest there, nor its charge the stable one. The cell has one defect for about 100 O, and a uniform background cancels any charge. Its O are matched to the perfect film's by the least movement, which also names any vacant site, and a distance from the defect is from the nearest of that site and its H. r²SCAN and LAK are meta-GGAs, and HSE06 is a screened hybrid. A quadrupole coupling, as NMR sees it, is C_Q = eQV_zz/h, where V_zz is the largest principal value in size of the electric field gradient at the nucleus, with the atoms at rest and no spin. η is that tensor's asymmetry, from 0 to 1, and near 1 the sign of C_Q means little. Q is 2.85783 for ²H, −25.58 for ¹⁷O, 772 for ¹¹⁵In, 107 for ⁷¹Ga and 122 for ⁶⁷Zn, in mb (Pyykkö, Mol. Phys. 116, 1328, 2018), the last good to 8%. The cores are frozen, so their polarisation is left out. The atoms described are any H, any hydroxyl's O, the nearest metal to any H on metal and, where electrons are trapped, the nearby metal or pair of metals whose spheres gain most s electrons in r²SCAN. Beside an H, those must also match the metals that hold the electrons in our DFT code. If that leaves no O or no metal, the most changed one is added, which is that within 4 Å whose 1s level the defect moves most, up or down. In, Ga and Zn count as bonded to O within 2.65, 2.35 and 2.5 Å, and to H within 2.45, 2.2 and 2.25, and H to O within 1.3.", "film's_making": "The film is modelled by 8 cubic, periodic and stoichiometric cells of 171 atoms, with no surface and no hydrogen of their own. A learned potential cooled each from a melt, at 10 K/ps from 1,900 to 700 K, at no pressure. r²SCAN relaxed the cells to zero pressure, though a cube keeps a shear stress of about 1 GPa, and aged them: it put a vacancy (neutral, and +2) or a proton at each O, or a hydride beside each metal atom, relaxed, undid that and relaxed again, and kept any form that was over 0.04 eV lower with no O–O or metal–metal bond. A wider search can still find lower ones. A sputtered or ALD film isn't made so, and its structure may differ.", "known_errors": "Against PySCF's r²SCAN with all electrons in 11 small molecules, the gradients at In, Ga and Zn were on average 10 to 12% too small with the usual potentials, and 2 to 4% with semicore ones, which free the next s and p shells. With either they were about 4% too small at O, and 3% too large at H. In four cells of amorphous InGaZnO₄, semicore potentials raised In's by 10%, Ga's by 9% and Zn's by 4%. No value here is corrected for that. In five defects' cells with the usual potentials, a cutoff of 600 eV or four k-points moved an element's in r²SCAN by under 1% on average. No larger cell was tried, and no second code has repeated a film.", "lab_check": "Against seven measured couplings of Zn, Ga and O in crystalline oxides and hydroxides, r²SCAN's median miss was 20%, which misses our bar of 15%, LAK's 20% and HSE06's 18%. r²SCAN's were 20 to 26% too small at three Ga, 43% at the one Zn, and up to 17% too large at three O. With semicore potentials, which we tried afterwards, its median miss was 18%. We found none at In or H, or in a film.", "series": "Quadrupole couplings: added H atoms in amorphous In–Ga–Zn oxide (In:Ga:Zn = 2:1:1)", "cell": {"name": "cell 1, site 106", "atoms_with_no_defect": "In36 Ga18 Zn18 O99", "side_Å": 13.07, "film's_density_g/cm³": 6.1}, "charge": "−1", "hydrogen_is": "H on metal", "atoms_within_4_Å_of_the_defect_or_described_below,_by_their_numbers_in_this_cell,_xyz_in_Å": "H 171: 0.00 0.00 0.00; In 7: 1.74 -0.02 0.16; In 30: -1.12 1.72 -0.58; Zn 56: -2.01 -1.26 -0.62; O 112: -1.48 -1.78 1.17; O 104: -1.83 0.27 -1.88; O 102: -2.22 1.08 1.09; O 106: 0.18 0.30 2.94; O 73: 0.59 2.12 -1.99; O 77: 2.49 -0.09 -1.74; O 158: 2.26 1.91 0.76; O 83: -0.16 3.07 0.70; O 93: 2.42 -1.26 1.62; In 5: -1.82 -0.33 2.67; In 29: 0.64 2.27 2.45; Ga 52: 1.38 0.66 -3.05; O 169: -1.23 -2.52 -1.98; O 130: 1.66 -3.01 -0.98; In 35: -1.05 -1.07 -3.49; O 139: 1.06 -1.24 -3.65", "about_this_form": ["This form came from a search for H on metal, which usually isn't the lowest at this charge: in r²SCAN a hydroxyl beside a metal–metal bond is often lower.", "The film doesn't go back once this defect is undone, so its changes include a lasting rearrangement."], "nuclei": [{"nucleus": "²H of atom 171", "is": "an H on metal", "neighbours_(and_how_many_O_each_metal_has)": "In at 1.75 Å (3 O), In at 2.13 Å (5 O); nearest O at 2.60 and 2.63 Å", "C_Q_MHz": {"r²SCAN": 0.063, "LAK": 0.066, "HSE06": 0.064}, "η": {"r²SCAN": 0.25, "LAK": 0.24, "HSE06": 0.26}}, {"nucleus": "¹⁷O of atom 104", "is": "the most changed O within 4 Å", "neighbours_(and_how_many_O_each_metal_has)": "Zn at 1.99 Å (4 O), In at 2.07 Å (5 O), In at 2.24 Å (6 O)", "from_the_defect_Å": 2.63, "in_the_perfect_film": "Zn at 2.00 Å (4 O), In at 2.10 Å (5 O), In at 2.11 Å (5 O)", "moved_from_there_Å": 1.75, "in_the_perfect_film_in_r²SCAN": {"C_Q_MHz": -2.66, "η": 0.91}, "C_Q_MHz": {"r²SCAN": -2.78, "LAK": -2.51, "HSE06": -3.03}, "η": {"r²SCAN": 0.83, "LAK": 0.86, "HSE06": 0.77}}, {"nucleus": "¹¹⁵In of atom 7", "is": "the nearest metal to an H on metal", "neighbours": "O at 2.03, 2.04 and 2.09 Å; H at 1.75 Å; nearest metal Zn at 3.21 Å", "from_the_defect_Å": 1.75, "in_the_perfect_film": "O at 2.03, 2.10, 2.11, 2.15 and 2.38 Å; nearest metal Ga at 3.15 Å", "moved_from_there_Å": 0.44, "in_the_perfect_film_in_r²SCAN": {"C_Q_MHz": -232, "η": 0.28}, "C_Q_MHz": {"r²SCAN": 198, "LAK": 195, "HSE06": 207}, "η": {"r²SCAN": 0.49, "LAK": 0.49, "HSE06": 0.48}}], "other_atoms_within_4_Å": {"columns": "the atom (and its neighbours), its distance from the defect in Å, C_Q in MHz in the perfect film in r²SCAN, the same here in r²SCAN, LAK and HSE06, and η here in r²SCAN", "rows": ["In 30 (5 O and 1 H, was 5 O) 2.13 172 299 296 316 0.72", "Zn 56 (4 O) 2.45 17.2 -15.5 -15.9 -16.3 0.74", "O 112 (InGaZn) 2.59 2.20 3.45 3.15 3.61 0.14", "O 102 (In3) 2.70 4.55 4.63 4.16 4.96 0.12", "O 106 (In3, was In4) 2.96 -1.46 5.96 5.53 6.23 0.28", "O 73 (In3Ga) 2.96 2.40 2.32 2.20 2.43 0.46", "O 77 (InGaZn2) 3.04 3.15 3.79 3.54 3.97 0.51", "O 158 (In3Ga) 3.06 2.78 3.16 3.00 3.28 0.30", "O 83 (In3Zn, was In2Zn) 3.15 4.77 3.52 3.24 3.68 0.43", "O 93 (In3Ga) 3.17 3.66 3.05 2.89 3.16 0.37", "In 5 (5 O, was 6 O) 3.25 -175 -110 -111 -117 0.87", "In 29 (5 O) 3.40 -161 121 121 128 0.22", "Ga 52 (5 O) 3.41 -18.2 -13.9 -13.9 -14.4 0.32", "O 169 (InGaZn) 3.43 4.16 4.03 3.67 4.25 0.96", "O 130 (InGaZn) 3.57 4.66 4.71 4.40 4.90 0.89", "In 35 (6 O, was 5 O) 3.80 252 190 189 199 0.92", "O 139 (In2GaZn) 4.00 2.37 2.02 1.89 2.15 0.64"]}, "run_times": ["r²SCAN ground state, with core levels and field gradients, in VASP, 2 runs (171 to 172 atoms): 657 to 674 s each on 16 vCPUs (AMD EPYC, Intel Xeon).", "LAK ground state, with core levels and field gradients, in VASP (172 atoms): 893 s on 16 vCPUs (AMD EPYC).", "HSE06 ground state, with core levels and field gradients, in VASP (172 atoms): 3,201 s on 16 vCPUs (Intel Xeon)."]}